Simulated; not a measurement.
{"formula": "TiNbO4", "space_group": "P2_1/c", "property": "relaxed structure and formation energy", "method": {"name": "r²SCAN+U (U = 1.4 eV on Ti)", "program": "dft", "known_error": "On oxides and halides with a U in our tests, it missed measured formation enthalpies by 0.03 eV per atom and volumes by 1% on average. Its competing phases and elements may have used one too. Put on one zero, their energies agreed within 0.13 meV per atom in nine of ten, but about one magnetic run in fifty ended in another state."}, "notes": ["A learned potential took the relaxation's first steps, and DFT finished it. No distortion of lower symmetry was looked for, except any that an order of spins or orbitals brings, so the crystal may be unstable against one.", "The hull is built from a list of measured and predicted phases of these elements, in the same method. Most of those were relaxed by a learned potential and then loosely by DFT, which in a few left the potential's cell as it was.", "The energies of the metals with a U, and of O₂, F₂ and Cl₂, each have a shift that is fitted to measured formation enthalpies.", "A label such as O1 counts that element's sites, in the structure's order.", "The formation energy is relative to Ti's fitted energy, bcc Nb and O₂'s fitted energy.", "Its gap is called direct or indirect in the zone of the magnetic cell, which is twice as large as the crystal's primitive cell and folds its bands.", "In our tests on six oxides and oxyhalides of Ti or V with one d electron, the gap in r²SCAN with a U was 0.1 to 0.7 eV too narrow in three, but about 0.8 too wide in the three whose measured gaps are only 0.1 to 0.2 eV.", "r²SCAN+U can choose the wrong magnetic order, or give one to a crystal that really has none.", "A U can give moments to a compound with one d electron that really has none, as it does the metal SrVO₃, and VO₂, whose ions really pair."], "caution": "Some of these results are doubtful; see the notes after them.", "values": {"formation_energy_eV_per_atom": -3.103, "energy_above_hull_meV_per_atom": 6, "band_gap_eV": 0.27, "gap_is_direct": false, "least_direct_gap_eV": 0.41, "density_g_per_cm3": 4.96, "volume_Å3_per_atom": 11.42, "magnetic_order": "antiferromagnetic", "kind_of_order_is_decided_in_this_method": true, "net_moment_μB_per_formula_unit": 0.0, "dimensions_of_bonding": 3, "is_polar": false, "nearest_neighbours_Å": {"Nb–O": 1.97, "Ti–O": 2.0}, "neighbours": {"Ti": "6 O (2 at 2.00, 2 at 2.08 and 2 at 2.10 Å) [TiO₆ octahedron, angles 80 to 100°]", "Nb": "6 O (2 at 1.97, 2 at 1.99 and 2 at 2.01 Å) [NbO₆ octahedron, angles 85 to 95°]", "O1": "1 Nb at 1.97 Å and 2 Ti at 2.00 and 2.10 Å", "O2": "2 Nb at 1.99 and 2.01 Å and 1 Ti at 2.08 Å"}, "shortest_distances_of_other_pairs_Å": {"Ti–Nb": 3.06, "Ti–Ti": 3.68, "Nb–Nb": 3.68}, "lowest_mixture_of_other_formulas": [{"formula": "Ti15NbO32", "space_group": "P-4m2", "share_of_atoms": 0.533, "formation_energy_eV_per_atom": -3.277, "structure_is_from": "the Materials Project"}, {"formula": "NbO2", "space_group": "I4_1/a", "share_of_atoms": 0.467, "formation_energy_eV_per_atom": -2.891, "structure_is_from": "the Materials Project"}], "energy_above_that_mixture_meV_per_atom": -6}, "structure": {"cell": {"a": 5.616, "b": 4.728, "c": 5.652, "beta": 114.12}, "sites": [["Ti", "2a", 0, 0, 0], ["Nb", "2d", 0.5, 0, 0.5], ["O", "4e", 0.162, 0.1981, 0.3648], ["O", "4e", 0.3574, 0.7073, 0.665]], "relaxed_in": "r²SCAN+U (U = 1.4 eV on Ti)", "before_relaxation": {"source": "a calculated one from the Alexandria database", "space_group": "P2_1/c", "cell": {"a": 5.657, "b": 4.793, "c": 5.673, "beta": 115.56}, "sites": [["Ti", "2a", 0, 0, 0], ["Nb", "2d", 0.5, 0, 0.5], ["O", "4e", 0.1485, 0.2006, 0.3451], ["O", "4e", 0.3456, 0.6961, 0.6466]]}}, "notes_on_the_results": {"notes": ["Through its 6 O, Ti shares edges with 2 Nb, and corners with 4 Ti (Ti–O–Ti 128°) and 4 Nb. Through its 6 O, Nb shares edges with 2 Ti, and corners with 4 Ti and 4 Nb (Nb–O–Nb 134°).", "The crystal lies 6 meV per atom above another structure of this formula, one from Alexandria in space group C2/m. That structure has a formation energy of −3.109 eV per atom and 13.1 Å³ per atom, and is listed with 12 atoms in its primitive cell. On its own mesh of k-points, that structure's gap is 0.8 eV in r²SCAN+U (a full calculation may find another magnetic order, and a gap that differs by about 1 eV).", "Occupations of the d shells' natural orbitals, out of 1 for each spin, with U = 1.4 eV on Ti: Ti, majority 0.91, 0.25, 0.20, 0.11 × 2 and minority 0.22, 0.20, 0.10, 0.09, 0.06.", "The electrons with a U may settle in several states, and this is the lowest that a search found in this cell."]}, "run_times": {"relaxation_and_ground_state": ["The learned potential PET-MAD, first guess at the structure, which DFT may not use (12 atoms): 13 s on 4 vCPUs (Intel Xeon).", "r²SCAN+U single point, 12 runs: from 9 s (12 atoms, 120 k-points, light settings) to 20 s (12 atoms, 150 k-points, spin-polarised, light settings) on 4 vCPUs (AMD EPYC), summing to 3.5 min.", "r²SCAN+U single point, 12 runs: from 9 s (12 atoms, 120 k-points, spin-polarised, light settings) to 28 s (24 atoms, 128 k-points, spin-polarised) on 16 vCPUs (AMD EPYC), summing to 3.6 min.", "r²SCAN+U search for the lowest filling of the orbitals, 2 runs (spin-polarised, light settings): 14 s (24 atoms, 12 k-points) and 3.1 min (12 atoms, 3×3×3 k-mesh) on 4 vCPUs (AMD EPYC).", "r²SCAN+U relaxation, 4 runs: from 12 s (12 atoms, 120 k-points, 7 steps) to 47 s (24 atoms, 128 k-points, spin-polarised, 5 steps) on 16 vCPUs (AMD EPYC), summing to 1.8 min.", "r²SCAN+U single point with band energies, 2 runs (24 atoms, 128 k-points, spin-polarised): 26 s (bands at 39 k-points) and 53 s (bands at 162 k-points) on 16 vCPUs (AMD EPYC).", "Together these used 2.3 vCPU-hours."]}}